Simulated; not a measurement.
{"formula": "Tl2TbScTe4", "space_group": "P2/m", "property": "band gap", "method": {"name": "HSE06, without phonons or spin–orbit coupling", "program": "our DFT code", "known_error": "We have no test on a narrow gap among heavy atoms with 4f electrons in the core, and in our tests on 56 compounds of Tl, Pb or Bi, HSE06 without spin–orbit coupling missed the measured gap by 0.5 eV on average, and was usually too wide."}, "notes": ["Spin–orbit coupling, which is left out, may narrow or close this gap.", "In our tests on 202 insulators with thallium, it took 0.15 eV off the gap in the median, and up to 1.0.", "HSE06's band edges were sought on its k-mesh, at points where the ground state's bands lie at or near their edges, and where its own levels pointed to a narrower gap. So a place that symmetry doesn't fix is usually taken from those bands, and is only rough.", "Real 4f levels can lie within the gap, and absorb light below it.", "The gap with spin–orbit coupling isn't calculated, since our PAW files with 4f electrons in the core are only scalar-relativistic.", "Coordinates of k are in the reciprocal axes of the conventional cell.", "The remaining notes are on the crystal's structure and ground state.", "Tb is calculated as trivalent, with its 4f electrons held in the core, so their moment and levels are left out. Its PAW file is pslibrary's, regenerated with an added f projector that was set by agreement with VASP."], "caution": "The crystal's structure or ground state is in some doubt; see the notes after the results.", "structure": {"cell": {"a": 7.495, "b": 4.322, "c": 8.441, "beta": 107.15}, "sites": [["Tl", "1a", 0, 0, 0], ["Tl", "1e", 0.5, 0.5, 0], ["Tb", "1f", 0, 0.5, 0.5], ["Sc", "1g", 0.5, 0, 0.5], ["Te", "2m", 0.2484, 0, 0.7134], ["Te", "2n", 0.2748, 0.5, 0.2925]], "relaxed_in": "r²SCAN+rVV10", "starting_structure": "a calculated one from the Alexandria database"}, "values": {"band_gap_eV": 0.62, "gap_type": "indirect", "valence_top_at": "zone-boundary point k = (0, 0, 0.5)", "conduction_bottom_at": "near k = (0.5, 0.5, −0.17)", "least_direct_gap_eV": 0.72, "least_direct_gap_at": "zone-boundary point k = (0, 0, 0.5)", "band_gap_with_spin_orbit_eV": null}, "ground_state": {"method": "r²SCAN+rVV10", "program": "our DFT code", "energy_above_hull_meV_per_atom": 8, "band_gap_eV": 0.32, "magnetic_order_without_4f_moments": "none"}, "notes_on_the_results": {"notes": ["The remaining notes are on the crystal's structure and ground state.", "A further run in VASP shows that spin–orbit coupling may open, close or invert a gap in the ground state."]}, "run_times": {"this_property": ["Our DFT code, HSE06 single point with band energies (8 atoms, 72 k-points, bands at 5 k-points): 4.2 min on 16 vCPUs (Intel Xeon)."]}}